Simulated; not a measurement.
{"material": "amorphous Ti₆₉Nb₁₉Bi₁₂ oxide", "nominal_atomic_percent": {"Bi": 3.95, "Nb": 6.26, "O": 67.05, "Ti": 22.73}, "how_its_cells_were_made": "The learned potential PET-MAD-S 1.6 cooled 6 melts of about 99 atoms (starting temperature 2900 to 3300 K) at 64 to 73 K/ps, with its pressure corrected to DFT's, to 45% of their starting temperature, and then to 300 K in a few ps. VASP, in r²SCAN+rVV10 without spin, then relaxed each glass's atoms and volume at 0 K. Springs kept the hot anions from pairing. So fast a quench leaves more disorder than a real glass has, and the composition may really crystallise or unmix.", "cells": 6, "density": {"method": "The volume that VASP's r²SCAN+rVV10 gave after the learned potential's quench.", "known_error": "It was 4% from the measured density (root mean square) in 45 oxide glasses and dense films.", "g_per_cm3": 4.83}, "thermal_conductivity": {"method": "Calculated by the harmonic theory of Allen and Feldman, in r²SCAN+rVV10 without spin, by our plane-wave PAW DFT code. That relaxed each cell's atoms again at its volume, to 0.003 eV/Å, and found its force constants by perturbation theory, at 500 eV and Γ. They were interpolated to 4×4×4 wavevectors, with the long-ranged forces of the Born charges. A mode's diffusivity sums its couplings to the others by the heat flux, and we gave that sum's delta function a Gaussian's standard deviation of 1.2 meV, which is four spacings of the lower half of the modes. The modes have Bose–Einstein statistics, and the structure is frozen at every temperature. Anharmonicity, the long free paths of sound waves, any electrons' heat and a film's interfaces are left out.", "known_error": "It usually reads low, and it failed its check on films. For about 55 bulk oxide glasses at room temperature, it gave a median 0.8 of the measured value, and 0.65 to 1.1 for eight in ten. About a quarter of those were measured as diffusivities, which we multiplied by our own heat capacities. For 19 oxide and nitride films the median was 0.8 too, but that range was 0.5 to 1.6, and it predicted the changes between one laboratory's films no better than assuming none. In–Zn and In–Ga–Zn oxides read 0.45 to 0.75, and no oxide of Hf or Zr could be checked. Other temperatures are nearly unchecked, and the cold values can be much lower still, as Si₃N₄'s was at 100 K.", "numerical_tests": "In tests on three to fourteen oxide cells each, other k-points, a higher cutoff or HSE06 moved the value at 300 K by under 2%. Twice the atoms moved Al₂O₃'s by 2%, and SiO₂'s by −1 ± 8%. VASP's force constants, with our own sum, agreed within 3% in two cells.", "cautions": ["Some of these results are doubtful; see the notes after them."], "at_300_k_w_per_m_k": 0.996, "its_standard_error_over_the_cells": 0.02, "by_cell_at_300_k_w_per_m_k": {"1": 0.96, "2": 1.05, "3": 0.946, "4": 0.984, "5": 0.998, "6": 1.04}, "thermal_diffusivity_at_300_k_mm2_per_s": 0.398, "by_temperature_w_per_m_k": {"100 K": 0.446, "150 K": 0.654, "200 K": 0.807, "250 K": 0.917, "300 K": 0.996, "400 K": 1.1, "500 K": 1.15, "600 K": 1.19}, "notes_on_the_results": {"cautions": ["In cell 5, some interpolated modes away from Γ are imaginary, and are left out."]}}, "minimum_thermal_conductivity": {"method": "Cahill and Pohl's formula, for comparison, with the speeds of sound from Voigt's averages of VASP's r²SCAN+rVV10 elastic constants. For those a learned potential proposed how the ions follow a strain.", "known_error": "For about 75 oxides and nitrides, the value at 300 K was a median 1.0 times the measured one, and 0.7 to 1.6 for eight in ten. Such cells' Young's moduli average about a fifth under the measured ones, so the speeds are probably a tenth low.", "longitudinal_and_transverse_speeds_km_per_s": [5.49, 2.91], "at_300_k_w_per_m_k": 1.0, "at_high_temperature_w_per_m_k": 1.2}, "thermodynamics": {"method": "Our harmonic sums over the same r²SCAN+rVV10 modes of our DFT code, at constant volume.", "known_error": "They weren't checked against measurements. They leave out anharmonicity, expansion, the glass transition and the configurational entropy.", "heat_capacity_j_per_g_k": {"100 K": 0.201, "150 K": 0.314, "200 K": 0.403, "250 K": 0.47, "300 K": 0.519, "400 K": 0.583, "500 K": 0.62, "600 K": 0.642}, "vibrational_entropy_at_300_k_j_per_k_and_mole_of_atoms": 18.7, "zero_point_energy_mev_per_atom": 71.6}, "vibrations": {"method": "Our sums over the same harmonic r²SCAN+rVV10 modes and Allen–Feldman diffusivities of our DFT code, with the cells pooled. A participation ratio is 1 where all atoms share a mode's energy equally.", "known_error": "They weren't checked against measurements. In four cells of various glasses, VASP's wavenumbers agreed within about 5 cm⁻¹ (root mean square). So small a cell describes the lowest band poorly, and overstates a localised mode's participation ratio.", "columns": ["per cent of the modes", "their mean diffusivity in mm²/s", "per cent of the conductivity at 300 K", "their mean participation ratio at Γ", "per cent of the infrared intensity at Γ, by the Born charges of every cell"], "by_wavenumber_per_cm": {"0 to 50": [1.6, 0.829, 4.6, 0.12, 0.2], "50 to 100": [6.1, 0.471, 9.7, 0.18, 0.9], "100 to 150": [7.3, 0.477, 11.6, 0.39, 2.0], "150 to 200": [8.5, 0.45, 12.2, 0.44, 3.8], "200 to 250": [8.9, 0.429, 11.8, 0.46, 6.0], "250 to 300": [8.9, 0.401, 10.6, 0.46, 8.0], "300 to 350": [8.1, 0.387, 8.7, 0.45, 10.5], "350 to 400": [7.5, 0.361, 7.1, 0.44, 10.1], "400 to 450": [7.0, 0.335, 5.7, 0.41, 10.6], "450 to 500": [6.9, 0.3, 4.6, 0.37, 10.0], "500 to 550": [6.1, 0.304, 3.8, 0.37, 9.1], "550 to 600": [5.0, 0.291, 2.8, 0.34, 9.8], "600 to 650": [4.4, 0.288, 2.2, 0.3, 5.7], "650 to 700": [3.2, 0.251, 1.2, 0.27, 3.4], "700 to 750": [2.3, 0.317, 1.0, 0.27, 3.1], "750 to 800": [2.7, 0.357, 1.1, 0.26, 2.4], "800 to 850": [2.4, 0.327, 0.8, 0.22, 1.9], "850 to 900": [1.8, 0.25, 0.4, 0.13, 1.6], "900 to 950": [1.0, 0.195, 0.2, 0.09, 0.9], "950 to 1000": [0.2, 0.155, 0.0, 0.07, 0.1]}}, "dielectric_response": {"method": "Perturbation theory in r²SCAN+rVV10 by our DFT code, on a shifted 2×2×2 mesh, with the ions' part from the harmonic modes at Γ. One soft mode can dominate that part in a cell, so these are medians over every cell.", "known_error": "These weren't themselves checked against measurements. In 356 oxide cells both constants were a median 2% above those of a method in VASP, whose static constant erred by about 25% against measured oxides. That one was 1.6 to 1.8 times too high for five of nine films with much La or Zr, and only 0.4 to 0.6 of the four highest measured constants, those of Nb₂O₅, SrTa₂O₆, LaLuO₃ and a bismuth borate.", "electronic_dielectric_constant": 5.46, "static_dielectric_constant": 31.7, "mean_born_charges_e": {"Bi": 4.75, "Nb": 6.29, "O": -2.66, "Ti": 5.29}}, "run_times": ["r²SCAN+rVV10 relaxation, perturbation theory with a field and Allen–Feldman sums in our DFT code, 6 runs (97 to 100 atoms): 537 to 663 s each on 16 vCPUs (AMD EPYC)."]}